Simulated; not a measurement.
{"formula": "TlCuRhCl6", "space_group": "C2", "property": "altermagnetism and spin splitting", "method": {"name": "r²SCAN+U+rVV10 (U = 3 eV on Cu)", "program": "dft", "known_error": "Its classing of a given order agreed with a second analysis for all 137 antiferromagnets in our tests, so it is as sure as the calculated order and structure."}, "notes": ["These values belong to the calculated collinear order, which may well not be the real one, and another order would have others.", "In the calculated order, spins are opposed in all of the Cu–Cu pairs at 6.09 Å and in none at 6.34 Å. The real crystal's pattern can be another.", "The values leave out spin–orbit coupling.", "The remaining notes are on the crystal's structure and ground state.", "In our tests on five chlorides and bromides, the gap in r²SCAN with a U was up to 1.5 eV too narrow.", "r²SCAN+U+rVV10 can choose the wrong magnetic order, or give one to a crystal that really has none.", "Where Cu is beyond divalent, the gap and the moments can be false: r²SCAN with a U gave both to LaCuO₃, whose films are paramagnetic metals (Wang et al., arXiv:2504.07369, 2025).", "With a U, an order of the d orbitals can distort a crystal far more than it really does."], "caution": "The crystal's structure or ground state is in some doubt; see the notes after the results.", "values": {"is_altermagnet": false, "largest_spin_moment_within_a_sphere_μB": 0.58}, "structure": {"cell": {"a": 6.336, "b": 10.399, "c": 6.996, "beta": 91.91}, "sites": [["Tl", "2a", 0, 0, 0], ["Cu", "2b", 0, 0.6772, 0.5], ["Rh", "2b", 0, 0.3433, 0.5], ["Cl", "4c", 0.13, 0.5126, 0.6955], ["Cl", "4c", 0.1578, 0.1941, 0.7079], ["Cl", "4c", 0.19, 0.8331, 0.6723]], "relaxed_in": "r²SCAN+U+rVV10 (U = 3 eV on Cu)", "starting_structure": "a calculated one from the Alexandria database"}, "ground_state": {"method": "r²SCAN+U+rVV10", "program": "dft", "energy_above_hull_meV_per_atom": 55, "magnetic_order": "antiferromagnetic", "kind_of_order_is_decided_in_this_method": false}, "notes_on_the_results": {"notes": ["It isn't an altermagnet, since a translation takes one spin's atoms to the other's, which makes the two spins' bands the same at every k-point. None of the orders that were searched is one.", "The remaining notes are on the crystal's structure and ground state.", "The crystal's relaxation began in space group P312 with 9 atoms in the primitive cell, and didn't keep that symmetry.", "The magnetic order is undecided, since the lowest states are too close to rank with confidence.", "The gap depends on the order: in r²SCAN+U+rVV10 and on the same k-points, another state, with a net moment of 1.0 μB per formula unit, has a gap that is 0.08 eV narrower."]}}